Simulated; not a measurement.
{"formula": "Sr2MgTaO6", "space_group": "Fm-3m", "property": "plasma frequency and Fermi velocity", "method": {"name": "r²SCAN", "program": "The DFT code and BoltzTraP2 26.3.1", "known_error": "In our tests on 28 metals, its plasma frequencies missed the measured ones by 13% in the median and were mostly too high, most of all in the magnets Fe and FeSn, at 1.7 and 2.6 times the measured."}, "notes": ["BoltzTraP2 interpolated the bands from 145 irreducible k-points. The sums over the Fermi surface are at 300 K, without spin–orbit coupling. The plasma frequency is Drude's, unscreened. All electrons are taken to have one mean free path λ, which isn't calculated. Correlations that make electrons heavier are left out.", "These are the figures of the magnetic order that is given, and can change much with that order.", "The remaining notes are on the crystal's structure and ground state.", "r²SCAN can give a metal moments that are too large, or that the real one lacks, and can choose the wrong order."], "caution": "The crystal's structure or ground state is in some doubt; see the notes after the results.", "values": {"plasma_frequency_eV": 2.04, "rms_fermi_velocity_1e5_m_per_s": 2.59, "resistivity_times_mean_free_path_1e-16_ohm_m2": 31.8, "spin_polarisation_of_current_percent": -100}, "structure": {"cell": {"a": 8.006}, "sites": [["Sr", "8c", 0.25, 0.25, 0.25], ["Mg", "4a", 0, 0, 0], ["Ta", "4b", 0.5, 0.5, 0.5], ["O", "24e", 0.2538, 0, 0]], "relaxed_in": "r²SCAN", "starting_structure": "a calculated one from the Alexandria database"}, "ground_state": {"method": "r²SCAN", "program": "dft", "energy_above_hull_meV_per_atom": 87, "magnetic_order": "ferromagnetic"}, "notes_on_the_results": {"notes": ["The mean plasma frequency is 0.07 eV for the majority spin and 2.03 eV for the minority spin, which add in squares. In these sums the two spins have 0.00 and 0.30 states per eV and atom. With one relaxation time, the current's spin polarisation is 100%, in favour of the minority spin.", "The remaining notes are on the crystal's structure and ground state.", "The crystal's carriers and moments are those of holes in its anions' p bands. A functional without exact exchange spreads such holes too far, and so can a hybrid on the same symmetric structure. A real crystal would probably trap them, on single anions or in bonds between two, and not be a magnetic metal."]}, "run_times": {"this_property": ["r²SCAN single point with band energies (10 atoms, 9×9×9 k-mesh, bands at 29 k-points, spin-polarised): 20 s on 4 vCPUs (AMD EPYC).", "r²SCAN single point with band energies, 4 runs (10 atoms, 9×9×9 k-mesh, spin-polarised): from 8 s (bands at 72 k-points) to 21 s (bands at 320 k-points) on 16 vCPUs (AMD EPYC), summing to 58 s.", "BoltzTraP2, band interpolation and Boltzmann transport, 3 runs (10 atoms, 12 bands): from 5 s (29 irreducible k-points) to 6 s (72 irreducible k-points) on 4 vCPUs (AMD EPYC), summing to 16 s.", "Together these used 18 vCPU-minutes."]}}